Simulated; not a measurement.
{"formula": "CaTiPt2", "space_group": "P4/mmm", "property": "orbital make-up of the electronic states", "method": {"name": "r²SCAN, with Löwdin's projections of the states", "program": "our DFT code", "known_error": "In our tests on 61 crystals, our DFT code and VASP agreed within 0.05 eV on a centre and 1 point on a share nine times in ten, but another choice of orbitals often changes a share by 10 to 60% of itself, and typically moves a centre by 0.1 eV, or by 0.3 for an early metal's d and 0.7 for a metal's p."}, "notes": ["Our DFT code projects the states on free atoms' orbitals, made orthogonal by Löwdin's method, and our own script averages over energy, so counts and shares are approximate.", "A shell's centre is the mean energy of the middle 80% of its filled states, over all its element's atoms, and its marks are the means around their 10% and 90% points. Its count includes its share of the bonds, so a formally empty shell has one too.", "Energies are from the Fermi level, and states are counted down to −12 eV, or −17 for Ti 3d. A shell may have gaps between its marks, so its centre is a mean and needn't be a level. Weight in a distant band can pull a mark far out, and the centre too.", "Densities of states are of both spins, and are converged to about 5%, except beside narrow peaks and in dips. Those at the Fermi level are averaged over about 0.1 eV, so beside a steep edge they take in its tail.", "The rest of the states lies in shells that aren't named, such as most elements' outer s, or in no orbital, as between the atoms. Most metals' empty p shells aren't projected on, so their neighbours' counts and shares take in part of that weight.", "The empty d shell of Ca is projected on for the shares, and not for the counts.", "The d shell of Ca is wide enough to take in part of the neighbours' states, so its weight at the Fermi level can be too high.", "These states are calculated without spin–orbit coupling, which would split Pt 5d."], "values": {"filled_shells": {"Ti 3d": {"electrons_per_atom": 2.8, "centre_eV": -2.91, "lower_mark_eV": -5.3, "upper_mark_eV": -0.2}, "Pt 5d": {"electrons_per_atom": 9.1, "centre_eV": -3.62, "lower_mark_eV": -5.1, "upper_mark_eV": -2.0}}, "states_at_the_fermi_level_per_eV_per_atom": 0.66, "mean_states_per_eV_per_atom_in_ranges_from_the_fermi_level": {"−1.5 to 0 eV": 0.47, "−0.3 to 0 eV": 0.71, "0 to 0.3 eV": 0.52, "0 to 1.5 eV": 0.93}, "shares_at_the_fermi_level_percent": {"Ti 3d": 43, "Pt 5d": 19, "Ca 3d": 14, "the rest": 24}, "states_at_the_fermi_level_per_eV_per_atom_of_its_element": {"Ca 3d": 0.38, "Ti 3d": 1.13, "Pt 5d": 0.26}}, "structure": {"cell": {"a": 3.198, "c": 7.203}, "sites": [["Ca", "1a", 0, 0, 0], ["Ti", "1b", 0, 0, 0.5], ["Pt", "2h", 0.5, 0.5, 0.3016]], "relaxed_in": "r²SCAN", "starting_structure": "a calculated one from the Alexandria database"}, "ground_state": {"method": "r²SCAN", "program": "our DFT code", "energy_above_hull_meV_per_atom": 30, "magnetic_order": "none"}, "notes_on_the_results": {"notes": ["Within 1.5 eV of the Fermi level the density of states, per eV and atom and averaged over about 0.1 eV, is highest (1.57) at +0.95 eV. Within 1.5 eV of the Fermi level it is lowest (0.26) at −0.85 eV."]}, "run_times": {"this_property": ["Our DFT code, r²SCAN single point with density of states, 2 runs (4 atoms, 605 k-points, 3,969-point k-mesh for the density of states): 18 to 19 s each on 4 vCPUs (AMD EPYC).", "Of these, the runs added for the analysis of the shells (methods run: r²SCAN) used 76 vCPU-seconds.", "Of these, the runs added for the analysis of the Fermi level (methods run: r²SCAN) used 72 vCPU-seconds.", "A calculation may also rest on runs that weren't added for it."]}}